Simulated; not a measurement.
{"formula": "Ag3BrCl4", "space_group": "Cc", "property": "effective masses", "method": {"name": "r²SCAN+rVV10 without spin–orbit coupling or phonons, as the bare bands' conductivity masses, averaged over each edge's carriers at 300 K", "program": "The DFT code and BoltzTraP2 26.3.1", "known_error": "Our tests don't cover masses that fail their checks, or that are from a gap under 0.1 eV."}, "notes": ["The remaining notes are on the crystal's structure and ground state.", "r²SCAN+rVV10 can choose the wrong magnetic order, or give one to a crystal that really has none."], "caution": "Some of these results are doubtful; see the notes after them.", "values": {"electron_mass_mₑ": null, "hole_mass_mₑ": null}, "structure": {"cell": {"a": 12.562, "b": 6.516, "c": 10.336, "beta": 112.89}, "sites": [["Ag", "4a", 0, -0.0003, 0], ["Ag", "4a", 0.1024, 0.4852, 0.6948], ["Ag", "4a", 0.3863, -0.0007, 0.2953], ["Br", "4a", 0.2993, 0.3417, 0.3477], ["Cl", "4a", 0.0825, 0.3145, 0.9426], ["Cl", "4a", 0.1917, 0.151, 0.649], ["Cl", "4a", 0.4056, 0.1934, 0.0486], ["Cl", "4a", 0.4975, 0.289, 0.7476]], "relaxed_in": "r²SCAN+rVV10", "starting_structure": "a calculated one from the Alexandria database"}, "ground_state": {"method": "r²SCAN+rVV10", "program": "dft", "energy_above_hull_meV_per_atom": 31, "magnetic_order": "antiferromagnetic"}, "notes_on_the_results": {"notes": ["Carrier masses, by BoltzTraP2 on the DFT code's bands in r²SCAN+rVV10 without spin–orbit coupling, whose gap is 0.08 eV. They are averaged over the carriers in all of a band edge's valleys at 300 K, with one relaxation time. Below, k is in the reciprocal axes of the conventional cell. The figures in these notes are only a guide, and aren't given as values.", "Electrons, whose edge lies at a point near k = (0.35, 0.55, −0.22): 2.60 mₑ along b, 2.69 normal to the bc plane and 13.8 along c, with a harmonic mean of 3.62. Their band comes within 0.02 eV of that edge at a point near k = (0.39, 0.57, −0.24). Their density-of-states mass, with all bands and valleys, is 5.70 mₑ. At the edge's own wavevector, the next band of its spin lies 0.28 eV higher. Among the states within 0.1 eV of the edge, that vertical distance falls to about 0.06 eV.", "Holes, whose edge lies at a point near k = (0.25, 0, −0.05): 2.89 mₑ along b, 3.56 at 15° from the normal to the bc plane and 6.30 at 15° from c, with a harmonic mean of 3.82. Their density-of-states mass, with all bands and valleys, is 7.40 mₑ. At the edge's own wavevector, the next band of its spin lies 0.12 eV lower. Among the states within 0.1 eV of the edge, that vertical distance falls to about 0.01 eV.", "With a gap under 0.1 eV the masses are unsure, since a slight error in the levels could close it, or change a light mass greatly.", "The remaining notes are on the crystal's structure and ground state.", "In r²SCAN+rVV10, a gap as narrow as this crystal's is often half the real one, or less."]}, "run_times": {"this_property": ["r²SCAN+rVV10 single point with band energies, 6 runs (16 atoms, 240 k-points, spin-polarised): from 1.7 min (bands at 2 k-points) to 4.8 min (bands at 320 k-points) on 16 vCPUs (Intel Xeon), summing to 20 min.", "BoltzTraP2, band interpolation and Boltzmann transport (16 atoms, 12 bands, 606 irreducible k-points): 9 s on 4 vCPUs (Intel Xeon).", "Together these used 5.4 vCPU-hours."]}}